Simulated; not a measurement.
{"formula": "NiV2O6", "space_group": "P-31m", "property": "electronic permittivity and Born charges", "method": {"name": "HSE06 perturbation theory, with the ions held, on the structure from r²SCAN+U (U = 2.4 eV on Ni and 1 eV on V), in its magnetic order", "program": "dft", "known_error": "In our tests of HSE06 on 15 magnetic insulators, beside four in which it gave no value or didn't finish, the electronic permittivity was typically 6% from the measured one, and no crystal's mean error was much over 10%, except in two compounds of Eu, whose values were 20 and 51% too high."}, "notes": ["The indices and the reflectance, at normal incidence, hold well below the gap and above the vibrations, and the polarisability is by Clausius and Mossotti's relation. A single permittivity is a mean over directions, and the single index and the reflectance follow from the mean electronic permittivity. The principal indices are listed lowest first, and the birefringence is their spread.", "Tensors have x along a and y in the plane of a and b, and a Born tensor is that of the atom at its site's listed position, with a row for each direction of the field.", "The remaining notes are on the crystal's structure and ground state.", "In our tests on oxides of divalent Mn or Ni, the gap in r²SCAN with a U was mostly too narrow, by up to 1.8 eV.", "r²SCAN+U can choose the wrong magnetic order, or give one to a crystal that really has none."], "caution": "Some of these results are doubtful; see the notes after them.", "values": {"electronic_permittivity": 7.85, "refractive_index": 2.8, "principal_refractive_indices": [2.334, 3.009, 3.009], "birefringence": 0.676, "reflectance_below_the_gap": 0.225, "electronic_polarisability_Å3_per_formula_unit": 14.6, "electronic_permittivity_tensor": [[9.06, 0, 0], [0, 9.06, 0], [0, 0, 5.45]], "born_charges_e": [{"site": "Ni", "mean": 2.65, "tensor": [[2.41, 0, 0], [0, 2.41, 0], [0, 0, 3.13]]}, {"site": "V", "mean": 7.81, "tensor": [[9.91, 0, 0], [0, 9.91, 0], [0, 0, 3.61]]}, {"site": "O", "mean": -3.05, "tensor": [[-2.08, 0, -0.81], [0, -5.33, 0], [-0.83, 0, -1.73]]}]}, "structure": {"cell": {"a": 4.826, "c": 4.372}, "sites": [["Ni", "1a", 0, 0, 0], ["V", "2d", "1/3", "2/3", 0.5], ["O", "6k", 0.3536, 0, 0.2678]], "relaxed_in": "r²SCAN+U (U = 2.4 eV on Ni and 1 eV on V)", "starting_structure": "a calculated one from the Open Quantum Materials Database"}, "ground_state": {"method": "r²SCAN+U", "program": "dft", "energy_above_hull_meV_per_atom": 90, "magnetic_order": "antiferromagnetic"}, "notes_on_the_results": {"notes": ["The structure's stability wasn't tested in HSE06. In r²SCAN+U a vibration at Γ is imaginary, at 306i cm⁻¹.", "The remaining notes are on the crystal's structure and ground state.", "Another structure of this formula, a measured one (COD 2002496) in space group P-1, lies 90 meV per atom below the crystal."]}, "run_times": {"this_property": ["HSE06 single point (18 atoms, 32 k-points, spin-polarised): 14 s on 16 vCPUs (AMD EPYC).", "HSE06 DFPT permittivity and Born charges with their ground state (18 atoms, 32 k-points, further k-points of its own for the field's response, spin-polarised): 3.5 min on 16 vCPUs (AMD EPYC).", "Together these used 60 vCPU-minutes."]}}